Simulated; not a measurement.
{"formula": "TbPd2Si", "space_group": "Pnma", "property": "electric field gradients and quadrupole couplings", "method": {"name": "r²SCAN", "program": "our DFT code", "known_error": "In our tests on 74 crystals, 83 quadrupole couplings of various elements lay typically 10% from the measured ones, and within 25% four times in five, though small ones can be far off."}, "notes": ["The gradients are for atoms at rest. Vzz is the tensor's principal value of largest size. A coupling is the size of eQVzz/h, for the isotope's tabulated quadrupole moment Q (Stone, IAEA, INDC(NDS)-0833, 2021).", "The gradient at Pd is what is left of large parts that cancel. In our repeats of gradients over 0.3 × 10²¹ V/m² that passed our other checks, our DFT code's and VASP's sizes differed by over a quarter at 3 of 36 sites of Pd and 12 of 55 of Pt.", "In our tests on five metals of lanthanides with 4f in the core, each relaxed in both codes, our DFT code's and VASP's gradients at atoms other than the lanthanide and Pt differed by up to a quarter, and small ones and their asymmetries by more.", "Any hyperfine field from the 4f moments of Tb is left out.", "The remaining notes are on the crystal's structure and ground state.", "Tb is calculated as trivalent, with its 4f electrons held in the core, so their moment and levels are left out. Its PAW file is pslibrary's, regenerated with an added f projector that was set by agreement with VASP."], "caution": "Some of these results are doubtful; see the notes after them.", "structure": {"cell": {"a": 7.342, "b": 6.915, "c": 5.532}, "sites": [["Tb", "4c", 0.0293, 0.25, 0.1441], ["Pd", "8d", 0.177, 0.0518, 0.593], ["Si", "4c", 0.3771, 0.25, 0.8552]], "relaxed_in": "r²SCAN", "starting_structure": "a calculated one from the Materials Project"}, "values": {"sites": {"Tb": {"Vzz_1e21_V_per_m2": null}, "Pd": {"Vzz_1e21_V_per_m2": -6.63, "asymmetry": 0.66, "Vzz_axis": "towards a neighbouring Si", "isotope": "105Pd", "quadrupole_coupling_size_MHz": 106, "highest_NQR_line_MHz": 29.6}, "Si": {"Vzz_1e21_V_per_m2": 1.9, "asymmetry": 0.8}}}, "ground_state": {"method": "r²SCAN", "program": "our DFT code", "energy_above_hull_meV_per_atom": 0, "magnetic_order_without_4f_moments": "none"}, "notes_on_the_results": {"notes": ["In 10²¹ V/m², Vzz comes out as +9.07 (asymmetry 0.62) at Tb. That isn't given as a value, since the 4f electrons are frozen as a round shell, which leaves out their own gradient.", "By Löwdin's projections, Pd's d orbitals hold 9.28 electrons, and dxy + dx²−y² − (dxz + dyz)/2 − dz² is +0.10, with z along the axis of Vzz. These counts move charge from anions to cations, so they compare only between sites with like neighbours, and to about 0.03 electron. A positive imbalance makes Vzz more positive, but uneven p orbitals, which aren't counted, often outweigh it.", "At Si, a coarser mesh of k-points may change the gradient by up to a quarter, or by 0.04 × 10²¹ V/m² where it is small."]}, "run_times": {"this_property": ["Our DFT code, r²SCAN single point with electric field gradients, 2 runs (16 atoms): 17 s (336 k-points) and 31 s (672 k-points) on 16 vCPUs (AMD EPYC).", "Our DFT code, r²SCAN single point (16 atoms, 336 k-points): 29 s on 16 vCPUs (AMD EPYC).", "Together these used 21 vCPU-minutes."]}}